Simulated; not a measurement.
{"formula": "LiLaSiO4", "space_group": "P2_1/c", "property": "relaxed structure and formation energy", "method": {"name": "r²SCAN", "program": "dft", "known_error": "On oxides and halides in our tests, it missed measured formation enthalpies by 0.07 eV per atom and volumes by 1% on average. Its competing phases and elements may have used any of our builds. Put on one zero, their energies agreed within 0.13 meV per atom in nine of ten, but about one magnetic run in fifty ended in another state."}, "notes": ["A learned potential took the relaxation's first steps, and DFT finished it. No distortion of lower symmetry was looked for, except any that an order of spins or orbitals brings, so the crystal may be unstable against one.", "The hull is built from a list of measured and predicted phases of these elements, in the same method. Most of those were relaxed by a learned potential and then loosely by DFT, which in a few left the potential's cell as it was.", "A label such as O1 counts that element's sites, in the structure's order.", "The formation energy is relative to bcc Li, double hcp La, diamond Si and O₂ molecules.", "The gap in r²SCAN is typically 20 to 30% too narrow, by our tests."], "values": {"formation_energy_eV_per_atom": -3.209, "energy_above_hull_meV_per_atom": 22, "cohesive_energy_eV_per_atom": 6.29, "band_gap_eV": 5.17, "gap_is_direct": true, "least_direct_gap_eV": 5.17, "density_g_per_cm3": 4.21, "volume_Å3_per_atom": 13.4, "magnetic_order": "none", "dimensions_of_bonding": 3, "is_polar": false, "nearest_neighbours_Å": {"Si–O": 1.63, "Li–O": 1.96, "La–O": 2.4}, "neighbours": {"Li": "5 O (4 at 1.96 to 2.15 and 1 at 2.73 Å) and 1 Li at 2.71 Å", "La": "7 O at 2.40 to 2.56 Å [1 more O at 3.37 Å]", "Si": "4 O (2 at 1.63, 1 at 1.64 and 1 at 1.66 Å) [SiO₄ tetrahedron, angles 103 to 116°]", "O1": "1 Si at 1.63 Å, 2 Li at 1.96 and 2.15 Å and 1 La at 2.49 Å", "O2 and O4": "1 Si at 1.64 to 1.66 Å, 1 Li at 2.06 to 2.10 Å and 2 La at 2.42 to 2.56 Å", "O3": "1 Si at 1.63 Å, 2 La at 2.40 and 2.42 Å and 1 Li at 2.73 Å"}, "shortest_distances_of_other_pairs_Å": {"Li–Si": 2.95, "Li–La": 3.1, "La–Si": 3.14, "La–La": 3.85, "Si–Si": 3.9}, "lowest_mixture_of_other_formulas": [{"formula": "La2SiO5", "space_group": "P2_1/c", "share_of_atoms": 0.571, "formation_energy_eV_per_atom": -3.604, "structure_is_from": "the Materials Project"}, {"formula": "Li2SiO3", "space_group": "Cmc2_1", "share_of_atoms": 0.429, "formation_energy_eV_per_atom": -2.734, "structure_is_from": "the Materials Project"}], "energy_above_that_mixture_meV_per_atom": 22}, "structure": {"cell": {"a": 5.602, "b": 6.43, "c": 11.29, "beta": 112.73}, "sites": [["Li", "4e", 0.0702, 0.1301, 0.4248], ["La", "4e", 0.4393, 0.6193, 0.6485], ["Si", "4e", 0.0858, 0.6533, 0.3558], ["O", "4e", 0.1651, 0.6629, 0.9641], ["O", "4e", 0.2046, 0.0625, 0.938], ["O", "4e", 0.2261, 0.143, 0.2234], ["O", "4e", 0.2272, 0.6621, 0.2528]], "relaxed_in": "r²SCAN", "before_relaxation": {"source": "a guess, made by putting other elements into another crystal's structure, and relaxing or resizing it with learned potentials", "space_group": "P2_1/c", "cell": {"a": 5.619, "b": 6.445, "c": 11.272, "beta": 113.4}, "sites": [["Li", "4e", 0.0698, 0.1322, 0.4258], ["La", "4e", 0.4411, 0.6147, 0.6504], ["Si", "4e", 0.0851, 0.6557, 0.3555], ["O", "4e", 0.1618, 0.6626, 0.9654], ["O", "4e", 0.2048, 0.0607, 0.9374], ["O", "4e", 0.2268, 0.1445, 0.226], ["O", "4e", 0.2277, 0.6674, 0.2539]]}}, "notes_on_the_results": {"notes": ["Through its 5 O, Li shares edges with 1 Li, 2 La and 1 Si, and corners with 4 La and 3 Si. Through its 7 O, La shares edges with 2 Li, 3 La and 2 Si, and corners with 4 Li and 3 Si. Through its 4 O, Si shares edges with 1 Li and 2 La, and corners with 3 Li and 3 La.", "Another structure of this formula, one built by analogy with a form of LiTmSiO₄, in space group Pnma, lies 3 meV per atom above the crystal, which counts as a tie, and its volume is about 7% smaller.", "The relaxed crystal is itself among the listed phases, one built by analogy with a form of LiYSiO₄.", "No moments survive from a start with parallel spins.", "The band gap is direct, at Γ."]}, "run_times": {"relaxation_and_ground_state": ["The learned potential PET-MAD, first guess at the structure, which DFT may not use (28 atoms): 15 s on 4 vCPUs (AMD EPYC).", "r²SCAN single point, 2 runs (28 atoms): 8 s (24 k-points, spin-polarised) and 14 s (108 k-points) on 16 vCPUs.", "r²SCAN relaxation (28 atoms, 24 k-points, 5 steps): 19 s on 16 vCPUs (Intel Xeon).", "r²SCAN single point with band energies (28 atoms, 24 k-points, bands at 70 k-points): 11 s on 16 vCPUs (AMD EPYC).", "r²SCAN single point with band energies (28 atoms, 24 k-points, bands at 5 k-points): 17 s on 4 vCPUs (Intel Xeon).", "Together these used 16 vCPU-minutes."]}}